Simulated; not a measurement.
{"formula": "ZnAlB", "space_group": "P3m1", "property": "optical response and colour of a metal", "method": {"name": "r²SCAN", "program": "dft", "known_error": "In our tests on 21 metals, its reflectance near 633 nm missed the measured one by 4 percentage points in the median, but by 19 to 28 in copper, TiN and AuAl₂, and in an earlier test by 38 in VN."}, "notes": ["The spectrum is that of independent particles, without local fields or spin–orbit coupling. The free electrons' damping isn't calculated, but taken as 0.1 eV. The transitions between bands are smeared by 0.1 eV, and their lifetimes, which would smooth peaks and dips, are left out.", "A reflectance is a flat surface's at normal incidence, and the colour is that of its mirror reflection in daylight. They and ε are means over polarisations. The film is free-standing and has that mean ε, and the sunlight is AM1.5G. The sphere is far smaller than the wavelength, and a value for a range is a mean over photon energy.", "The lowest plasmon is taken as the first energy at which ε₁ rises through zero with an ε₂ under 2, or under 5 if that zero is sharp. The strongest peak of energy loss can lie far higher."], "structure": {"cell": {"a": 2.993, "c": 9.545}, "sites": [["Zn", "1a", 0, 0, 0], ["Zn", "1b", "1/3", "2/3", 0.2064], ["Al", "1a", 0, 0, 0.4228], ["Al", "1c", "2/3", "1/3", 0.7882], ["B", "1b", "1/3", "2/3", 0.5945], ["B", "1c", "2/3", "1/3", 0.5711]], "relaxed_in": "r²SCAN", "starting_structure": "a calculated one from the Alexandria database"}, "values": {"unscreened_plasma_energy_of_free_electrons_eV": 6.7, "least_unscreened_plasma_energy_over_polarisations_eV": 5.08, "polarisation_of_plasmon_and_onset": "across c", "lowest_plasmon_eV": 5.71, "interband_onset_eV": null, "reflectance_percent": {"450 nm": 77, "550 nm": 74, "633 nm": 74, "650 nm": 73}, "permittivity_at_633_nm": {"ε1": -20, "ε2": 35}, "interband_ε2": {"0.5 eV": 56, "0.75 eV": 90, "1 eV": 79, "1.25 eV": 45, "1.5 eV": 40, "2 eV": 33, "3 eV": 15, "5 eV": 2.9}, "plasmonic_quality_−ε1/ε2_at_633_nm": 0.57, "colour_CIELAB": {"L*": 89, "a*": 1, "b*": -1, "C*": 2}, "sunlight_absorbed_by_an_opaque_piece_percent": 25, "daylight_through_a_10_nm_film_percent": 13, "width_of_hyperbolic_range_eV": 0.0, "absorption_of_a_small_sphere_in_water_um2_per_um3": {"400 to 700 nm": 6.9, "700 to 1350 nm": 2.6}, "mean_interband_ε2_from_800_to_2500_nm": 66}, "ground_state": {"method": "r²SCAN", "program": "dft", "energy_above_hull_meV_per_atom": 68, "magnetic_order": "none"}, "notes_on_the_results": {"notes": ["The free electrons' plasma energy is 6.70 eV (7.4 across c and 5.1 along c). The plasmon is given for light polarised across c, where the crystal conducts best. With the transitions between bands, the lowest plasmon lies at 5.71 eV, where that polarisation's ε₁ rises through zero and ε₂, with the free electrons' part, is 1.8. By axis, the lowest plasmons are: 5.71 eV across c and none under 8 eV (a zero at 0.55 eV is too damped) along c.", "Up to 8 eV, the mean ε₂ of the transitions between bands has local peaks of 90 at 0.8 eV and 8.8 at 7.1 eV. For light polarised across c, the ε₂ of the transitions between bands is already over 1 at 0.3 eV, the lowest energy that is looked at, so no onset is given. A clear window, in which it stays under 1 just above the plasmon, is looked for only where the plasmon lies under 5 eV.", "At 633 nm, by axis, ε is −32 + 33i across c and 4.9 + 40i along c. Depending on the polarisation, it reflects 80% across c and 63% along c, a contrast of 18 points by the unrounded values.", "The absorption of a small sphere of it in water has no strong, clear peak between 0.5 and 5 eV, but rises to 186 μm² per μm³ by 5 eV. The sphere's plasmon needs ε₁ near −3.5 and a small ε₂.", "From 5.71 eV to 7.10 eV, ε₁ is negative for one polarisation and positive for another, and that is the widest of several such stretches. But to count as hyperbolic it has to be larger in size than ε₂ in both, and no such range is 0.05 eV wide. Within that stretch it comes nearest at 6.92 eV, where ε is 2.9 + 6.2i across c and −2.2 + 3.0i along c.", "The remaining notes are on the crystal's structure and ground state.", "The crystal's relaxation began in space group Cm with 6 atoms in the primitive cell, and ended within 0.03 Å of the higher symmetry of space group P3m1."]}, "run_times": {"this_property": ["r²SCAN single point with independent-particle optics (6 atoms, 800 k-points, 400-point k-mesh for the optics, 45 bands, k·p interpolation between the k-points): 91 s on 4 vCPUs (Intel Xeon)."]}}